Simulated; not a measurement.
{"formula": "Li2HfF6", "space_group": "P-31m", "property": "point defect", "of": {"defect": "interstitial F"}, "method": {"name": "r²SCAN supercell at one k-point, searched from several starting structures in PBEsol, relaxed in VASP, given its energies by single points in our DFT code, corrected for its size, and set against HSE06's band edges", "program": "VASP 6.6.1 for the supercells' structures, with our DFT code for their energies, our DFT code for the band edges and the permittivity, and pydefect 0.10.1 for the correction", "known_error": "This sort of defect wasn't checked systematically, but donors' levels deeper than 0.1 eV were 0.4 eV from measured ones on average, and anion vacancies' 0.6 eV; formation energies were 0.5 eV off for Schottky and Frenkel pairs, nearly all in halides, and a like calculation of neutral oxygen vacancies was 0.8 eV off. All those tests but the oxygen vacancies' had VASP's energies for the supercells, and not our DFT code's. The cells weren't relaxed again in our DFT code, which would usually change the energies only slightly. A capture's relaxation and emission peak are more sensitive to that."}, "notes": ["Charges from +3 to −1 were calculated, in a supercell of 72 atoms whose images lie 9.9 Å apart. There, at one mean-value k-point, away from Γ, VASP relaxed 21 defect structures with PBEsol, and then, with r²SCAN, the best at each charge that the defect held. A relaxation stops, often at its first step in the second functional, once it is predicted to gain under 4 meV more in the first or 8 meV in the second, and that gain is counted. One that runs out of steps may have up to 50 meV left. The size correction (after Kumagai and Oba) uses a static permittivity of 7.9 to 9.8 by axis.", "The remaining notes are on the crystal's structure and ground state.", "The gap of a halide in r²SCAN is typically 25 to 35% too narrow, by our tests."], "caution": "Some of these results are doubtful; see the notes after them.", "values": {"host_band_gap_eV": 9.9, "stable_charges": [2, 1, 0, -1], "transition_levels": [{"charges": "+2/+1", "above_valence_band_eV": 0.12, "below_conduction_band_eV": 9.78}, {"charges": "+1/0", "above_valence_band_eV": 1.52, "below_conduction_band_eV": 8.38}, {"charges": "0/-1", "above_valence_band_eV": 2.73, "below_conduction_band_eV": 7.18}], "formation_energy_with_fermi_level_at_valence_band_top_eV": {"+2": 0.69, "+1": 0.81, "0": 2.33, "-1": 5.06}, "formation_energy_with_fermi_level_in_mid_gap_eV": 0.11, "growth_for_these_energies": {"favours_the_defect": "most", "chemical_potentials_from_elements_at_0_K_eV": {"F": -1.09}, "in_equilibrium_with": ["F₂ gas at 1000 K and 1 bar"]}, "opposite_growth": {"chemical_potentials_from_elements_at_0_K_eV": {"F": -5.16}, "in_equilibrium_with": ["elemental Hf", "solid Li₄HfF₈ (structure by analogy)"], "adds_to_formation_energy_eV": 4.07}, "unpaired_electrons": {"+2": 3, "+1": 0, "0": 1, "-1": 0}, "capture_of_a_carrier": {"charge_before": 0, "captures": "electron", "zero_phonon_line_eV": 7.17, "relaxation_energy_eV": 2.63, "mean_phonon_energy_meV": 49, "huang_rhys_factor": 53.4, "classical_barrier_to_nonradiative_capture_eV": 1.96, "emission_peak_if_radiative_eV": 4.54, "emission_width_at_300_K_eV": 0.99}}, "structure": {"cell": {"a": 4.942, "c": 4.62}, "sites": [["Li", "2c", "1/3", "2/3", 0], ["Hf", "1b", 0, 0, 0.5], ["F", "6k", 0.3293, 0, 0.2442]], "relaxed_in": "r²SCAN", "starting_structure": "a measured one from the Crystallography Open Database"}, "ground_state": {"method": "r²SCAN", "program": "our DFT code", "energy_above_hull_meV_per_atom": 0, "magnetic_order": "none"}, "notes_on_the_results": {"notes": ["Aligned by the mean electrostatic potential, HSE06's valence-band top lies 1.06 eV below r²SCAN's, and its conduction-band bottom 0.59 eV above r²SCAN's, whose gap is 8.25 eV with the supercell's settings. These values leave out spin–orbit coupling, which narrows the ground state's gap by 0.08 eV. Unless it is said below, a deep level stays put while those edges move, so its depth changes by that edge's shift.", "The formation energies and levels are from single points in our DFT code with r²SCAN, at the same k-point, on the structures that VASP relaxed: the perfect cell's and the defect's at charges of +3, +2, +1, 0 and −1. The elements' energies are our DFT code's too, as the chemical potentials are. The structures, the spins, the orbitals that decide which states count and the relaxation that follows a capture are VASP's. So are r²SCAN's own gap and band edges above, and the energy by which the perfect crystal traps a carrier, which therefore compares only roughly with the energies here.", "At a charge of −1, it has 2 Hf at 2.12 to 2.36 Å, 4 F at 2.29 to 2.49 Å and 2 Li at 2.43 Å, and one F atom has moved 1.3 Å away from it. At a charge of 0, with one unpaired electron and 94% of the atoms' spin on three F, it has 2 F at 1.97 to 2.00 Å and 1 Hf at 2.32 Å. At a charge of +1, it has 2 F at 1.70 Å and 1 Li at 1.97 Å. At a charge of +2, with three unpaired electrons and 34% of the atoms' spin on one F, it has 6 F at 2.12 Å and 2 Li at 2.55 Å.", "From its element at 0 K, whatever else that would form, it costs 1.09 eV less.", "At a charge of 0 the defect can capture an electron from the conduction-band bottom, which frees 7.17 eV. The atoms then move, by 6.8 amu^½ Å in mass-weighted distance, and give 2.63 eV to phonons, so the emission peaks at 4.54 eV. Of that relaxation, 0.74 eV is the correction for the cell's size, mostly for the ions' polarisation beyond it. The motion and its forces are only those within the cell. By the forces that set off that motion, the phonons' mean energy is 49 meV, and so the Huang–Rhys factor is 53. That makes the band 0.85 eV wide at half its height in the cold, and 0.99 eV at 300 K. The two states' parabolas cross 2.0 eV up, which is the classical barrier to capture without light. Any error in HSE06's gap passes into these energies. Stiff modes rule the phonons' mean energy, so the Huang–Rhys factor is a lower bound. The electron is taken from its band's edge, though by this method it first traps itself in this crystal, by 1.51 eV, which would lower the zero-phonon line by as much. In our tests in GaN, this method's emission peaks were 0.15 to 0.9 eV too low.", "That near the valence-band top, and at so high a charge, (+2/+1) may not lie in the gap at all, given the error of the correction for the cell's size.", "With the Fermi level at the valence-band top, the formation energy is 5.81 eV at a charge of +3. By these runs that charge is never stable, and in a larger cell the defect may not keep it.", "F₂ is taken as no richer than at 1000 K and 1 bar, and all else is at 0 K. With the Fermi level less than 4.85 eV below the conduction-band bottom its energy is below zero, so it would form until it had pushed the Fermi level back.", "The level (+2/+1) lies inside r²SCAN's own valence band, and would leave the gap if it moved with that edge to HSE06's. By this method, the last hole at a charge of +2 and +1 is bound hardly more deeply, if at all, than one that traps itself in the perfect crystal, which gains 2.02 eV with its self-interaction avoided. So it may belong or pass to the host, and those charges may not be stable. Each charge's spin was chosen at a k-point that splits degenerate levels, and in PBEsol unless another came close there, so a higher one may be the true one. Only its likeliest places were calculated, so a lower one may have been missed. Only the nearest neighbours are listed, so longer bonds may be left out. HSE06 often makes so wide a gap too narrow, by a few tenths of an eV or, in the widest, by over 2 eV, so levels may lie further from one edge or both than is given, and one just inside the true gap may be missed. The edges' error also passes into the formation energies of charged states, and of those with a shallow or localised carrier.", "The remaining notes are on the crystal's structure and ground state.", "Learned potentials relaxed some other structures of this formula and put them higher, and DFT didn't calculate them, so one may still be lower."]}, "run_times": {"this_property": ["Our DFT code, r²SCAN single point (9 atoms, 5×5×5 k-mesh): 7 s on 4 vCPUs (Intel Xeon).", "Our DFT code, HSE06 single point with band energies (9 atoms, 4×4×4 k-mesh, bands at 2 k-points): 8 s on 16 vCPUs (AMD EPYC).", "Our DFT code, r²SCAN single point with band energies (9 atoms, 252 k-points, bands at 4 k-points): 10 s on 4 vCPUs (Intel Xeon).", "Our DFT code, r²SCAN DFPT Γ-point phonons, permittivity and Born charges with their ground state (9 atoms, 5×5×5 k-mesh, further k-points of its own for the field's response): 13 s on 16 vCPUs (Intel Xeon).", "pydefect, finite-size charge corrections, 26 runs: 2 to 3 s each on 4 vCPUs (AMD EPYC), summing to 60 s.", "Our DFT code, r²SCAN single point, 6 runs (1 k-point): from 19 s (73 atoms, charged cell) to 47 s (73 atoms, spin-polarised, charged cell) on 4 vCPUs (Intel Xeon), summing to 2.8 min.", "Its runs, timed or not, include those on the perfect crystal, and any on an element, but not those behind its hull of competing phases."]}}